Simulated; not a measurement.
{"formula": "K3VO3S", "space_group": "P2_1/m", "property": "band gap under pressure", "method": {"name": "r²SCAN, from cells of slightly less and more volume with the shape and atoms relaxed, at 0 K", "program": "dft", "known_error": "In our tests of r²SCAN on nine mostly stiff crystals without moments, the gap's dE/d ln V was on average 1.0 eV from the measured one and its dE/dP 7 meV per GPa, though a soft crystal's error per GPa can be many times that."}, "notes": ["The remaining notes are on the crystal's structure and ground state.", "In a chromate or an alkali metal's vanadate, the gap in r²SCAN can be too wide, as four were by 15 to 23% in our tests."], "caution": "Some of these results are doubtful; see the notes after them.", "structure": {"cell": {"a": 6.595, "b": 5.872, "c": 8.77, "beta": 103.12}, "sites": [["K", "2e", 0.1865, 0.25, 0.0313], ["K", "2e", 0.2551, 0.25, 0.4996], ["K", "2e", 0.7194, 0.25, 0.223], ["V", "2e", 0.8019, 0.25, 0.709], ["O", "2e", 0.6891, 0.25, 0.5157], ["O", "4f", 0.0485, 0.5161, 0.2425], ["S", "2e", 0.5556, 0.25, 0.8475]], "relaxed_in": "r²SCAN", "starting_structure": "a calculated one from the Materials Project"}, "values": {"gap_slope_with_pressure_meV_per_GPa": 25.3, "gap_slope_with_log_volume_eV": -0.56, "least_direct_gap_slope_with_log_volume_eV": -0.69, "hydrostatic_bulk_modulus_GPa": 22.2}, "ground_state": {"method": "r²SCAN", "program": "dft", "energy_above_hull_meV_per_atom": 0, "band_gap_eV": 3.41, "magnetic_order": "none"}, "notes_on_the_results": {"notes": ["With 2% less and more volume (steps of 0.02 in ln V), and the shape and atoms relaxed, the pressure changes by +0.48 and −0.41 GPa, which is a bulk modulus of 22.2 GPa. Each 1% of volume changes a by 0.69%, b by 0.23% and c by 0.16%, and the angles too.", "The r²SCAN gap changes by +11 meV when squeezed and by −11 meV when stretched, so dE/d ln V is −0.56 eV and dE/dP is 25.3 meV per GPa.", "The least direct gap changes by +14 meV when squeezed and by −14 meV when stretched, so its dE/d ln V is −0.69 eV and its dE/dP is 31.3 meV per GPa.", "A slope of under 1 eV in the volume is within the method's error, so even its sign is unsure."]}, "run_times": {"this_property": ["r²SCAN relaxation in a fixed cell, 7 runs (16 atoms, 120 k-points): from 14 s (4 steps) to 24 s (5 steps) on 16 vCPUs (AMD EPYC), summing to 2.2 min.", "r²SCAN single point with band energies, 3 runs (16 atoms, 36 k-points, bands at 49 k-points): 8 to 10 s each on 16 vCPUs (AMD EPYC), summing to 26 s.", "Together these used 42 vCPU-minutes."]}}